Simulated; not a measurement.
{"material": "amorphous Zr₅₄Al₄₆ oxide", "family": "optical oxide films and glasses", "design": {"base": "Al", "second": "Zr", "second_percent": 54, "third": null, "third_percent": 0, "fourth": null, "fourth_percent": 0}, "nominal_atomic_percent": {"Al": 16.61, "O": 63.9, "Zr": 19.49}, "method": "One cell of this glass, which learned potentials quenched from the melt and DFT then relaxed. One cell's values scatter about the glass's. Springs kept the hot anions from pairing. So fast a quench leaves more disorder than a real glass has, and the composition may really crystallise or unmix. VASP then calculated the cells in r²SCAN+rVV10 at one k-point, without spin. A cell counts as relaxed if no force is over 0.15 eV/Å. A learned potential proposes how the ions follow a strain or a field, and directions in which it slides are pinned. That can leave one cell's modulus a fifth too high. The moduli are Voigt's averages, an upper bound. Neighbours are counted within 1.32 times the cation's usual distance to its three nearest anions, and their means are over the cations. The mean bond length averages each kind of bond's median. The formation energy is from the elements' crystals and molecules, whose runs had their own cutoff and k-meshes, with no correction. The electrons' responses are plain r²SCAN's. The spectrum is of independent electrons on a finer mesh, with the empty bands raised by HSE06's shift. Tauc's line is fitted where α is 30,000 to 200,000 per cm, and no gap is given where it ends well below the cells' lowest transitions. The index is at 633 nm, from ε∞ in a finite field, with that spectrum's dispersion.", "check_against_measurements": {"summary": "Against measurements on dense films and bulk glasses of oxides and oxynitrides, this method's mean error, and its root-mean-square error in a change, were: density 1% low and 5% (45 cases); Young's modulus 18% low and 21% (29 cases); index 1% high and 3% (34 cases); dielectric constant κ 3% low and 37% (76 cases); Tauc gap 13% low and 23% (31 cases, and 1 with no value). Over amorphous materials of all sorts, they were 1% high and 2% for 50 bond lengths, and 1% high and 13% for 53 coordination numbers. No formation energy or thermal conductivity was compared.", "properties": {"density": {"bar": "met", "least_change_taken_as_resolved": "12%"}, "Young's modulus": {"bar": "missed, with an error in a change of 21% (23% among films), against a bar of 11% and 64% for predicting no change", "least_change_taken_as_resolved": "26%"}, "refractive index": {"bar": "missed, with an error in a change of 4.1% among films, against a bar of 3.5% and 19% for predicting no change", "least_change_taken_as_resolved": "7%"}, "dielectric constant κ": {"bar": "missed, with an error in a change of 37% (45% among films), against a bar of 15% and 90% for predicting no change", "least_change_taken_as_resolved": "57%"}, "Tauc gap": {"bar": "missed, with an error in a change of 23%, against a bar of 9% and 39% for predicting no change", "least_change_taken_as_resolved": "26%"}, "mean bond length": {"bar": "missed, with an error in a change of 2.7% among films, against a bar of 2% and 22% for predicting no change", "least_change_taken_as_resolved": "4%"}, "mean coordination number": {"bar": "missed, with an error in a change of 13% (15% among films), against a bar of 10% and 69% for predicting no change", "least_change_taken_as_resolved": "17%"}}}, "known_limit": "In the comparison with measurements, five of nine films with much La or Zr had a calculated κ of 1.6 to 1.8 times the measured one, though two of LaLuO₃ had a third too little. So a rise in κ that comes from adding either may not be real.", "atoms_in_the_cell": {"Al": 16, "O": 62, "Zr": 19}, "density_g_per_cm3": 4.657, "youngs_modulus_gpa": 172.991, "mean_coordination": 5.829, "mean_bond_length_angstrom": 2.027, "formation_energy_ev_per_atom": -3.492, "static_dielectric_constant": 15.554, "refractive_index": 1.993, "tauc_gap_ev": 5.28, "bulk_modulus_gpa": 154.341, "shear_modulus_gpa": 65.867, "electronic_dielectric_constant": 3.865, "hse06_gap_between_levels_at_gamma_ev": 5.075, "failures": [], "structure_from_the_learned_potential": {"cubic_cell_side_angstrom": 10.425, "positions_angstrom": {"Al": [[6.712, 7.618, 9.584], [7.76, 4.335, 7.227], [3.94, 7.06, 9.234], [8.895, 6.91, 7.313], [5.723, 6.156, 6.649], [9.694, 3.853, 4.774], [4.821, 2.523, 0.532], [5.614, 2.833, 7.769], [0.903, 8.283, 1.183], [8.727, 5.276, 10.261], [8.926, 9.379, 9.559], [0.435, 6.783, 3.845], [5.074, 8.148, 3.991], [9.712, 1.121, 3.431], [2.295, 0.662, 1.322], [3.548, 5.296, 4.25]], "O": [[0.031, 3.009, 9.091], [4.122, 5.964, 5.867], [0.523, 1.152, 7.111], [9.207, 7.646, 3.116], [7.679, 5.91, 6.275], [8.543, 3.682, 0.668], [3.496, 3.384, 4.562], [1.08, 6.879, 2.199], [0.946, 8.305, 4.711], [4.607, 2.666, 9.208], [3.723, 8.65, 8.344], [7.358, 2.759, 8.133], [2.175, 4.348, 9.674], [8.61, 0.359, 6.586], [1.956, 7.939, 10.256], [3.566, 10.273, 0.275], [5.175, 7.868, 0.137], [5.666, 3.897, 1.226], [3.015, 4.79, 2.514], [10.338, 9.311, 8.402], [5.822, 1.304, 1.371], [3.071, 2.381, 0.869], [6.311, 2.737, 3.931], [1.835, 9.124, 6.883], [8.614, 1.094, 1.825], [0.674, 1.498, 2.201], [2.561, 6.316, 8.155], [8.19, 7.949, 8.637], [6.127, 9.684, 7.349], [8.571, 10.19, 3.949], [1.579, 9.596, 2.1], [8.728, 5.27, 8.449], [9.641, 5.546, 4.367], [5.595, 6.811, 8.319], [2.996, 0.795, 8.048], [5.605, 10.192, 4.664], [3.126, 1.136, 2.996], [8.965, 0.804, 9.606], [0.23, 6.518, 7.046], [5.092, 1.705, 6.538], [0.803, 3.849, 1.484], [0.9, 3.222, 4.555], [7.19, 5.172, 2.893], [9.762, 8.889, 0.678], [4.726, 6.436, 3.343], [3.893, 5.885, 0.252], [3.69, 8.497, 5.24], [1.992, 3.481, 7.355], [9.182, 3.532, 6.426], [6.608, 8.2, 2.751], [1.288, 0.887, 10.178], [4.12, 9.072, 2.762], [0.033, 5.783, 10.195], [7.29, 6.267, 0.264], [5.947, 4.398, 7.037], [8.833, 8.204, 5.986], [8.955, 2.748, 3.648], [1.905, 5.97, 4.654], [6.253, 7.598, 5.289], [0.621, 0.517, 4.626], [7.264, 9.248, 0.221], [3.108, 0.623, 5.402]], "Zr": [[2.089, 3.033, 2.839], [5.18, 9.657, 1.137], [7.3, 2.894, 2.251], [0.748, 5.018, 8.371], [1.81, 2.086, 5.958], [2.357, 7.118, 6.31], [1.899, 9.555, 8.954], [5.544, 5.924, 1.499], [7.806, 6.559, 4.126], [2.4, 9.681, 3.97], [9.982, 2.154, 0.554], [1.922, 5.495, 0.889], [9.141, 1.817, 7.882], [8.31, 9.204, 2.149], [10.377, 9.617, 6.207], [4.804, 1.73, 4.518], [4.234, 9.997, 6.879], [7.228, 9.573, 5.736], [2.412, 2.425, 9.175]]}}, "structure_relaxed_by_dft": {"cubic_cell_side_angstrom": 10.402, "positions_angstrom": {"Al": [[6.699, 7.604, 9.563], [7.734, 4.326, 7.212], [3.944, 7.03, 9.205], [8.876, 6.891, 7.293], [5.708, 6.147, 6.623], [9.68, 3.855, 4.766], [4.804, 2.519, 0.527], [5.594, 2.825, 7.742], [0.892, 8.259, 1.181], [8.71, 5.265, 10.24], [8.905, 9.358, 9.534], [0.425, 6.776, 3.837], [5.063, 8.147, 3.99], [9.696, 1.122, 3.433], [2.284, 0.659, 1.318], [3.542, 5.281, 4.236]], "O": [[0.033, 3.004, 9.071], [4.103, 5.941, 5.856], [0.541, 1.154, 7.114], [9.189, 7.646, 3.109], [7.664, 5.897, 6.256], [8.528, 3.678, 0.669], [3.489, 3.37, 4.543], [1.078, 6.863, 2.198], [0.94, 8.285, 4.713], [4.594, 2.662, 9.184], [3.727, 8.626, 8.336], [7.334, 2.753, 8.122], [2.169, 4.332, 9.651], [8.596, 0.356, 6.584], [1.949, 7.915, 10.241], [3.542, 10.237, 0.266], [5.167, 7.836, 0.146], [5.654, 3.884, 1.223], [3.025, 4.78, 2.496], [10.322, 9.284, 8.384], [5.794, 1.299, 1.384], [3.056, 2.37, 0.86], [6.305, 2.731, 3.943], [1.853, 9.11, 6.87], [8.589, 1.089, 1.83], [0.672, 1.49, 2.195], [2.55, 6.31, 8.146], [8.179, 7.926, 8.618], [6.126, 9.662, 7.35], [8.566, 10.17, 3.955], [1.568, 9.574, 2.092], [8.708, 5.256, 8.428], [9.618, 5.543, 4.355], [5.59, 6.791, 8.299], [2.998, 0.791, 8.03], [5.586, 10.139, 4.651], [3.12, 1.13, 2.983], [8.94, 0.798, 9.585], [0.231, 6.508, 7.015], [5.072, 1.696, 6.511], [0.797, 3.849, 1.485], [0.904, 3.234, 4.549], [7.174, 5.159, 2.887], [9.737, 8.872, 0.676], [4.715, 6.433, 3.338], [3.889, 5.862, 0.239], [3.679, 8.47, 5.225], [1.978, 3.483, 7.33], [9.156, 3.526, 6.41], [6.591, 8.198, 2.757], [1.275, 0.883, 10.16], [4.094, 9.046, 2.752], [0.031, 5.782, 10.171], [7.276, 6.251, 0.266], [5.926, 4.388, 7.011], [8.814, 8.18, 5.973], [8.94, 2.75, 3.644], [1.898, 5.958, 4.628], [6.229, 7.572, 5.29], [0.621, 0.533, 4.621], [7.248, 9.223, 0.209], [3.102, 0.611, 5.384]], "Zr": [[2.084, 3.03, 2.826], [5.163, 9.635, 1.131], [7.282, 2.902, 2.257], [0.747, 5.01, 8.346], [1.814, 2.086, 5.937], [2.349, 7.093, 6.288], [1.908, 9.524, 8.945], [5.528, 5.911, 1.497], [7.786, 6.556, 4.114], [2.391, 9.652, 3.96], [9.954, 2.144, 0.553], [1.924, 5.49, 0.876], [9.125, 1.82, 7.864], [8.29, 9.204, 2.141], [10.366, 9.595, 6.209], [4.789, 1.708, 4.479], [4.226, 9.977, 6.865], [7.222, 9.551, 5.731], [2.395, 2.416, 9.148]]}}, "run_times": ["melt and quench on the learned potential PET-MAD-S 1.6 (with VASP's single points, to correct its pressure), 6 runs (97 atoms): 4,286 to 7,092 s each on 4 vCPUs (AMD EPYC, Intel Xeon).", "r²SCAN+rVV10 relaxation in VASP, 6 runs (97 atoms): 200 to 1,588 s each on 16 vCPUs (AMD EPYC, Intel Xeon).", "r²SCAN response to a field in VASP, 4 runs (97 atoms): 1,080 to 1,929 s each on 16 vCPUs (AMD EPYC).", "r²SCAN+rVV10 force constants in VASP, 4 runs (97 atoms): 284 to 438 s each on 16 vCPUs (AMD EPYC, Intel Xeon).", "r²SCAN+rVV10 elastic constants in VASP, 6 runs (97 atoms): 535 to 1,001 s each on 16 vCPUs (AMD EPYC, Intel Xeon).", "HSE06 levels in VASP, 4 runs (97 atoms): 205 to 283 s each on 16 vCPUs (AMD EPYC).", "r²SCAN optical spectrum in VASP, 4 runs (97 atoms): 472 to 980 s each on 16 vCPUs (AMD EPYC, Intel Xeon)."]}